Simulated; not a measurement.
{"formula": "La3CoGa3", "space_group": "C2/m", "property": "altermagnetism and spin splitting", "method": {"name": "r²SCAN", "program": "dft", "known_error": "Its classing of a given order agreed with a second analysis for all 137 antiferromagnets in our tests, so it is as sure as the calculated order and structure."}, "notes": ["These values belong to the calculated collinear order, which may well not be the real one, and another order would have others.", "In the calculated order, spins are opposed in all of the Co–Co pairs at 3.24 Å and in none at 4.59 Å. The real crystal's pattern can be another.", "The remaining notes are on the crystal's structure and ground state.", "r²SCAN puts the magnetic metals Cr, Fe and Co too low in energy beside many of their compounds, so one that has been made can seem unstable, most of all where that element is among its competing phases.", "A non-collinear magnetic order, of which none was calculated, may be lower.", "r²SCAN can give a metal moments that are too large, or that the real one lacks, and can choose the wrong order."], "caution": "The crystal's structure or ground state is in some doubt; see the notes after the results.", "values": {"is_altermagnet": false, "largest_spin_moment_within_a_sphere_μB": 1.54}, "structure": {"cell": {"a": 10.92, "b": 4.59, "c": 14.945, "beta": 114.16}, "sites": [["La", "4i", 0.0278, 0, 0.3799], ["La", "4i", 0.0891, 0, 0.9177], ["La", "4i", 0.2727, 0, 0.2278], ["Co", "4i", 0.2532, 0, 0.5776], ["Ga", "4i", 0.3553, 0, 0.4582], ["Ga", "4i", 0.3835, 0, 0.9235], ["Ga", "4i", 0.4153, 0, 0.7516]], "relaxed_in": "r²SCAN", "starting_structure": "a guess, made by putting other elements into a known structure and scaling its cell"}, "ground_state": {"method": "r²SCAN", "program": "dft", "energy_above_hull_meV_per_atom": 71, "magnetic_order": "antiferromagnetic"}, "notes_on_the_results": {"notes": ["It isn't an altermagnet, since a translation takes one spin's atoms to the other's, which makes the two spins' bands the same at every k-point. None of the orders that were searched is one.", "The remaining notes are on the crystal's structure and ground state.", "The crystal's relaxation moved far from the starting structure."]}}